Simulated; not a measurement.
{"formula": "EuTiO3", "space_group": "Pm-3m", "property": "relaxed structure and ground state", "method": {"name": "BLYP", "program": "dft", "in_general": "The crystal is relaxed with density functional theory in a plane-wave PAW code, using BLYP, a GGA functional, with spin. DFT starts from a learned potential's guess (PET-MAD or PET-OMat) where that lies near the starting structure, and from the starting structure too where the guess goes far. A few collinear magnetic orders are tried wherever a moment survives, and the relaxation keeps the starting symmetry unless such an order lowers it. All this is at 0 K, for perfectly ordered crystals, without zero-point energy, spin–orbit coupling, a Hubbard U or long-range dispersion forces.", "caveats": ["The ground state's runs didn't search the filling of the open d or f shell, so a state of lower energy, perhaps with a gap, may have been missed."]}, "notes": ["Eu's 4f electrons are in the valence. Functionals often place such levels poorly, and we haven't tested BLYP on them."], "values": {"volume_Å3_per_atom": 12.47, "density_g_per_cm3": 6.6, "formation_energy_eV_per_atom": -3.245, "band_gap_eV": 0.0, "magnetic_order": "antiferromagnetic", "net_spin_moment_μB_per_formula_unit": 0.0, "largest_atomic_spin_moment_μB": 6.64}, "structure": {"cell": {"a": 3.966}, "sites": [["Eu", "1a", 0, 0, 0], ["Ti", "1b", 0.5, 0.5, 0.5], ["O", "3c", 0, 0.5, 0.5]], "relaxed_in": "BLYP", "starting_structure": "a measured one from the Crystallography Open Database", "before_relaxation": {"space_group": "Pm-3m", "cell": {"a": 3.905}, "sites": [["Eu", "1a", 0, 0, 0], ["Ti", "1b", 0.5, 0.5, 0.5], ["O", "3c", 0, 0.5, 0.5]]}}, "measured": ["Measured at an unlisted temperature: a = 3.905 Å (Brous et al., Acta Crystallographica 6, 67, 1953; COD 2310755). The relaxed volume is 4.8% larger."], "notes_on_the_results": {"notes": ["Relaxed EuTiO₃: space group Pm-3m, 5 atoms in the primitive cell, 12.47 Å³ per atom, 6.60 g/cm³", "Neighbours: Eu has 12 O at 2.80 Å [EuO₁₂ cuboctahedron]. Ti has 6 O at 1.98 Å [TiO₆ octahedron]. O has 2 Ti at 1.98 Å (180° apart) and 4 Eu at 2.80 Å. The shortest Eu–Ti distance is 3.43 Å, Eu–Eu 3.97 Å and Ti–Ti 3.97 Å.", "Formation energy: −3.245 eV per atom, from bcc Eu (space group Im-3m, antiferromagnetic in BLYP), hcp Ti (space group P6_3/mmc) and O₂ molecules.", "Magnetism: antiferromagnetic, with no net moment. Spins are opposed in all of the Eu–Eu pairs at 3.97 Å and in none at 5.61 Å. The spins form alternating (111) layers, 2.3 Å apart. The pairs that O bridges at over 140° are Eu–O–Eu at 5.61 Å (180°), all parallel. The moments within atomic spheres, whose radii are about 0.4 of each atom's shortest bond and so grow with it, are Eu ±6.64 μB.", "This is the lowest state found from 16 collinear starts. On the structure relaxed from parallel spins, rougher runs with fewer k-points give the states these energies in meV per Eu, by the share of Eu–Eu pairs that are opposed: this order (all at 3.97 Å and none at 5.61 Å), −4.0; parallel, 0; 1/3 at 3.97 Å and 2/3 at 5.61 Å, +3.4; 2/3 at 3.97 Å and 2/3 at 5.61 Å, +3.8. With the full k-points, and relaxed only where that promised a gain, this state lies 6.3 meV per Eu below parallel spins. This order promised next to none, so its structure is the one to which the parallel start relaxed.", "Band gap (BLYP): none, or under 0.05 eV, as the valence and conduction bands touch or nearly do. The density of states at the Fermi level, averaged over about 0.1 eV, is 0.58 per eV per atom."]}, "run_times": {"this_calculation": ["BLYP single point, 28 runs (spin-polarised): from 3 s (5 atoms, 128 k-points) to 14 s (20 atoms, 108 k-points, light settings) on 4 vCPUs, summing to 3.1 min.", "BLYP relaxation (5 atoms, 686 k-points, spin-polarised, 5 steps): 9 s on 4 vCPUs (Intel Xeon).", "BLYP single point with band energies (10 atoms, 9×9×9 k-mesh, bands at 72 k-points, spin-polarised): 22 s on 4 vCPUs (Intel Xeon).", "Together these used 14 vCPU-minutes."]}}